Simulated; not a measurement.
{"formula": "Nb3Fe7CoAl", "space_group": "P3m1", "property": "magnetic ground state among collinear orders", "method": {"name": "r²SCAN", "program": "dft", "known_error": "On metals of V to Ni other than oxides and halides in our tests, it told rightly whether a magnet has a net moment or is an antiferromagnet in 82 of 96, made strong magnets' net moments 14% too large on average, and gave moments to 13 of 22 that have no magnetic order. Its competing phases and elements may have used any of our builds. Put on one zero, their energies agreed within 0.13 meV per atom in nine of ten, but about one magnetic run in fifty ended in another state."}, "notes": ["The moments are spins alone, and a site's is that within a sphere whose radius is about 0.4 of its atom's shortest bond.", "A label such as Nb1 counts that element's sites, in the structure's order.", "The polarisation is averaged over about 0.1 eV.", "Moments that are too large can reverse the polarisation's sign, as they do in iron.", "r²SCAN puts the magnetic metals Cr, Fe and Co too low in energy beside many of their compounds, so one that has been made can seem unstable, most of all where that element is among its competing phases.", "In our tests r²SCAN made most magnetic metals' net moments too large, a few by over half. A weak moment can be several times too large, and even a large one may not be real."], "caution": "Some of these results are doubtful; see the notes after them.", "structure": {"cell": {"a": 4.851, "c": 7.863}, "sites": [["Nb", "1a", 0, 0, 0], ["Nb", "1a", 0, 0, 0.3849], ["Nb", "1b", "1/3", "2/3", 0.5056], ["Fe", "1c", "2/3", "1/3", 0.4416], ["Fe", "3d", 0.4971, 0.5029, 0.1897], ["Fe", "3d", 0.8349, 0.1651, 0.6955], ["Co", "1c", "2/3", "1/3", 0.9428], ["Al", "1b", "1/3", "2/3", 0.8817]], "relaxed_in": "r²SCAN", "starting_structure": "a calculated one, made by putting other elements into a structure from the Materials Project or the Crystallography Open Database and relaxing it with the learned potential PET-OMat"}, "values": {"magnetic_order": "ferrimagnetic", "kind_of_order_is_decided_in_this_method": true, "net_moment_μB_per_formula_unit": 16.47, "magnetisation_T": 1.2, "site_moments_μB": {"Nb1": -0.66, "Nb2": -0.24, "Nb3": -0.41, "Fe1": 2.56, "Fe2": 2.49, "Fe3": 2.51, "Co": 1.76, "Al": -0.08}, "spin_polarisation_at_fermi_level_percent": 40, "list_of_orders": [{"order": "parallel spins on Fe1, Fe2, Fe3 and Co with Nb1 opposed", "energy_meV_per_magnetic_atom": 0}, {"order": "spins opposed in none of the Co–Fe3 pairs at 2.40 Å, none of the Co–Fe2 pairs at 2.41 Å, all of the Fe1–Fe2 pairs at 2.44 Å and none of the Fe1–Fe3 pairs at 2.45 Å", "energy_meV_per_magnetic_atom": 6.4}, {"order": "spins opposed in none of the Co–Fe3 pairs at 2.40 Å, all of the Co–Fe2 pairs at 2.41 Å, all of the Fe1–Fe2 pairs at 2.44 Å and none of the Fe1–Fe3 pairs at 2.45 Å (1.3 μB on Co)", "energy_meV_per_magnetic_atom": 38}]}, "ground_state": {"method": "r²SCAN", "program": "dft", "energy_above_hull_meV_per_atom": 64}, "notes_on_the_results": {"notes": ["By their coarse meshes of k-points, the list's energies can be several meV off.", "This is the lowest state found from 21 collinear starts. The list's distances and energies, per Fe or Co atom, are from rougher runs with fewer k-points, on the structure relaxed from parallel spins. With the two compared states relaxed and with the full k-points, the best other state whose large spins aren't parallel lies 4.1 meV per Fe or Co atom higher. The list leaves out further states, from +39 up."]}}